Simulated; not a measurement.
{"formula": "CaAl2Si2O8", "space_group": "P2_1", "property": "band gap under pressure", "method": {"name": "r²SCAN, from cells of slightly less and more volume with the shape and atoms relaxed, at 0 K", "program": "dft", "known_error": "In our tests of r²SCAN on nine mostly stiff crystals without moments, the gap's dE/d ln V was on average 1.0 eV from the measured one and its dE/dP 7 meV per GPa, though a soft crystal's error per GPa can be many times that."}, "notes": ["The remaining notes are on the crystal's structure and ground state.", "The gap in r²SCAN is typically 20 to 30% too narrow, by our tests."], "structure": {"cell": {"a": 4.85, "b": 8.586, "c": 8.233, "beta": 90.25}, "sites": [["Ca", "2a", 0.1368, 0, 0.2501], ["Al", "2a", 0.1006, 0.6681, 0.4356], ["Al", "2a", 0.3988, 0.3711, 0.0708], ["Si", "2a", 0.0949, 0.6824, 0.0486], ["Si", "2a", 0.3894, 0.3587, 0.4494], ["O", "2a", 0.0023, 0.1725, 0.7655], ["O", "2a", 0.1728, 0.2106, 0.0681], ["O", "2a", 0.1895, 0.2054, 0.442], ["O", "2a", 0.2186, 0.5003, 0.5379], ["O", "2a", 0.2318, 0.5263, 0.9701], ["O", "2a", 0.3046, 0.8309, 0.0418], ["O", "2a", 0.339, 0.8228, 0.4405], ["O", "2a", 0.4758, 0.411, 0.2704]], "relaxed_in": "r²SCAN", "starting_structure": "a calculated one from the Open Quantum Materials Database"}, "values": {"gap_slope_with_pressure_meV_per_GPa": 61.5, "gap_slope_with_log_volume_eV": -4.69, "least_direct_gap_slope_with_log_volume_eV": -4.69, "hydrostatic_bulk_modulus_GPa": 76.2}, "measured": ["Measured on CaAl2Si2O8 (anorthite, P-1): bulk modulus 80 GPa (single crystal, high-pressure X-ray diffraction).", "Measured on CaAl2Si2O8 (anorthite, P-1): bulk modulus 84.2 GPa (298 K, adiabatic, Voigt-Reuss-Hill average).", "Measured on CaAl2Si2O8 (Ca-feldspar, P-1): bulk modulus 85 GPa."], "ground_state": {"method": "r²SCAN", "program": "dft", "energy_above_hull_meV_per_atom": 4, "band_gap_eV": 5.48, "magnetic_order": "none"}, "notes_on_the_results": {"notes": ["With 2% less and more volume (steps of 0.02 in ln V), and the shape and atoms relaxed, the pressure changes by +1.60 and −1.45 GPa, which is a bulk modulus of 76.2 GPa. Each 1% of volume changes a by 0.47%, b by 0.26% and c by 0.27%, and the angles too.", "The r²SCAN gap changes by +92 meV when squeezed and by −95 meV when stretched, so dE/d ln V is −4.69 eV and dE/dP is 61.5 meV per GPa.", "The gap stays direct, so the least direct gap has nearly the same slope."]}, "run_times": {"this_property": ["r²SCAN relaxation in a fixed cell, 7 runs (26 atoms, 128 k-points): from 27 s (2 steps) to 51 s (5 steps) on 16 vCPUs (AMD EPYC), summing to 4.7 min.", "r²SCAN single point with band energies, 3 runs (26 atoms, bands at 56 k-points): from 15 s to 24 s (both of those: 36 k-points) on 16 vCPUs (AMD EPYC), summing to 60 s.", "Together these used 91 vCPU-minutes."]}}